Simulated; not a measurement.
{"formula": "ScZr2AgN", "space_group": "P4/mmm", "property": "relaxed structure and formation energy", "method": {"name": "r²SCAN", "program": "dft", "known_error": "On compounds other than oxides and halides in our tests, it missed measured formation enthalpies by 0.06 eV per atom and volumes by 1.6% on average. Its competing phases and elements may have used any of our builds. Put on one zero, their energies agreed within 0.13 meV per atom in nine of ten, but about one magnetic run in fifty ended in another state."}, "notes": ["A learned potential took the relaxation's first steps, and DFT finished it. No distortion of lower symmetry was looked for, except any that an order of spins or orbitals brings, so the crystal may be unstable against one.", "The hull is built from a list of measured and predicted phases of these elements, in the same method. Most of those were relaxed by a learned potential and then loosely by DFT, which in a few left the potential's cell as it was.", "In our tests the cohesive energies of 22 transition metals missed by 0.4 eV per atom on average, and a compound carries its elements' errors in proportion.", "The states at the Fermi level are averaged over about 0.1 eV.", "The formation energy is relative to hcp Sc (ferromagnetic in r²SCAN, unlike the real metal; the moments lower that metal by about 40 meV per Sc atom), ω-Zr (lower in r²SCAN than its usual form), fcc Ag and N₂ molecules.", "Our list of phases has no other structure of this formula, so none was compared."], "structure": {"cell": {"a": 4.464, "c": 4.407}, "sites": [["Sc", "1a", 0, 0, 0], ["Zr", "2e", 0, 0.5, 0.5], ["Ag", "1c", 0.5, 0.5, 0], ["N", "1b", 0, 0, 0.5]], "relaxed_in": "r²SCAN", "before_relaxation": {"source": "a calculated one from the Alexandria database", "space_group": "P4/mmm", "cell": {"a": 4.493, "c": 4.424}, "sites": [["Sc", "1a", 0, 0, 0], ["Zr", "2e", 0, 0.5, 0.5], ["Ag", "1c", 0.5, 0.5, 0], ["N", "1b", 0, 0, 0.5]]}}, "values": {"formation_energy_eV_per_atom": -0.894, "energy_above_hull_meV_per_atom": 49, "cohesive_energy_eV_per_atom": 5.51, "band_gap_eV": 0.0, "states_at_fermi_level_per_eV_per_atom": 0.46, "unenhanced_sommerfeld_coefficient_mJ_per_K2_per_mol_of_atoms": 1.1, "density_g_per_cm3": 6.61, "volume_Å3_per_atom": 17.56, "magnetic_order": "none", "dimensions_of_bonding": 3, "is_polar": false, "nearest_neighbours_Å": {"Sc–N": 2.2, "Zr–N": 2.23, "Zr–Ag": 3.14}, "neighbours": {"Sc": "2 N at 2.20 Å (180° apart), 8 Zr at 3.14 Å and 4 Ag at 3.16 Å", "Zr": "2 N at 2.23 Å (180° apart), 4 Sc at 3.14 Å, 4 Ag at 3.14 Å and 4 Zr at 3.16 Å", "Ag": "8 Zr at 3.14 Å and 4 Sc at 3.16 Å [cuboctahedron]", "N": "2 Sc at 2.20 Å and 4 Zr at 2.23 Å [NSc₂Zr₄ octahedron]"}, "lowest_mixture_of_other_formulas": [{"formula": "Zr4N", "space_group": "Cmce", "share_of_atoms": 0.4, "formation_energy_eV_per_atom": -0.83, "structure_is_from": "Alexandria"}, {"formula": "ScAg2", "space_group": "I4/mmm", "share_of_atoms": 0.3, "formation_energy_eV_per_atom": -0.292, "structure_is_from": "the Materials Project"}, {"formula": "Sc5ZrN6", "space_group": "C2/m", "share_of_atoms": 0.24, "formation_energy_eV_per_atom": -2.178, "structure_is_from": "Alexandria"}, {"formula": "Zr", "share_of_atoms": 0.06}], "energy_above_that_mixture_meV_per_atom": 49}, "notes_on_the_results": {"notes": ["No lower state came from starting with parallel or opposed spins."]}, "run_times": {"relaxation_and_ground_state": ["The learned potential PET-MAD, first guess at the structure, which DFT may not use (5 atoms): 24 s on 4 vCPUs (Intel Xeon).", "r²SCAN single point, 13 runs: from 6 s (5 atoms, 360 k-points, spin-polarised, light settings) to 19 s (10 atoms, 192 k-points, spin-polarised, light settings) on 4 vCPUs (AMD EPYC), summing to 2.2 min.", "r²SCAN relaxation (5 atoms, 432 k-points, 5 steps): 11 s on 4 vCPUs (AMD EPYC).", "r²SCAN single point with band energies (5 atoms, 490 k-points, bands at 224 k-points): 13 s on 4 vCPUs (AMD EPYC).", "Together these used 12 vCPU-minutes."]}}